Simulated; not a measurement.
{"formula": "Zr2O(PO4)2", "space_group": "Cmce", "property": "dielectric response", "method": {"name": "r²SCAN perturbation theory, at 0 K", "program": "dft", "known_error": "In our tests against measurements, in r²SCAN, electronic permittivities under 5, in transition metals' compounds, were typically 10% off (4 crystals), and static ones under 20 were 4% off (85, mostly measured at room temperature)."}, "notes": ["The indices and the reflectance, at normal incidence, hold well below the gap and above the vibrations, and the polarisability is by Clausius and Mossotti's relation. A single permittivity is a mean over directions, and the single index and the reflectance follow from the mean electronic permittivity. The principal indices are listed lowest first, and the birefringence is their spread.", "Tensors have x along a and y in the plane of a and b, and a Born tensor is that of the atom at its site's listed position, with a row for each direction of the field. An element's sites are numbered in the structure's order.", "The listed frequencies are harmonic, at Γ and transverse, with each degenerate set given once. Stability away from Γ wasn't calculated.", "The remaining notes are on the crystal's structure and ground state.", "The gap in r²SCAN is typically 20 to 30% too narrow, by our tests."], "values": {"static_permittivity": 11.0, "electronic_permittivity": 3.3, "ionic_permittivity": 7.66, "refractive_index": 1.82, "principal_refractive_indices": [1.736, 1.826, 1.884], "birefringence": 0.149, "reflectance_below_the_gap": 0.084, "electronic_polarisability_Å3_per_formula_unit": 17.9, "static_permittivity_tensor": [[10.2, 0, 0], [0, 11.9, 0], [0, 0, 10.7]], "electronic_permittivity_tensor": [[3.01, 0, 0], [0, 3.55, 0], [0, 0, 3.34]], "born_charges_e": [{"site": "Zr", "mean": 5.58, "tensor": [[4.98, 0, 0], [0, 6.45, 0.31], [0, 0.35, 5.32]]}, {"site": "P", "mean": 4.25, "tensor": [[3.47, 0, 0], [0, 4.35, -0.02], [0, -0.08, 4.93]]}, {"site": "O1", "mean": -2.67, "tensor": [[-1.13, 0, 0], [0, -5.19, -1.7], [0, -1.76, -1.67]]}, {"site": "O2", "mean": -2.12, "tensor": [[-1.02, 0, 0], [0, -3.87, 0.75], [0, 0.73, -1.46]]}, {"site": "O3", "mean": -2.18, "tensor": [[-1.03, 0, 0], [0, -1.23, 0.62], [0, 0.73, -4.27]]}, {"site": "O4", "mean": -2.1, "tensor": [[-2.91, -0.4, -0.37], [-0.22, -1.56, -0.61], [-0.23, -0.51, -1.84]]}], "infrared_active_frequencies_cm-1": [66, 78, 168, 169, 207, 216, 219, 239, 243, 259, 264, 285, 309, 347, 385, 451, 453, 525, 548, 565, 638, 641, 745, 797, 904, 997, 1009, 1097, 1104, 1119, 1164], "permittivity_that_each_adds": [0.01, 0.05, 0.0, 0.05, 0.47, 1.59, 0.19, 0.25, 0.01, 0.01, 1.46, 1.68, 0.07, 0.21, 0.0, 0.08, 0.02, 0.04, 0.0, 0.0, 0.24, 0.01, 0.21, 0.22, 0.29, 0.01, 0.05, 0.07, 0.13, 0.05, 0.16], "other_optical_frequencies_cm-1": [53, 98, 136, 141, 141, 152, 161, 171, 177, 178, 193, 206, 218, 222, 241, 252, 307, 309, 309, 331, 338, 340, 351, 353, 379, 409, 454, 460, 549, 553, 570, 571, 577, 643, 660, 907, 962, 965, 1032, 1039, 1097, 1099, 1112, 1287], "highest_polar_longitudinal_frequency_cm-1": 1288}, "structure": {"cell": {"a": 6.666, "b": 8.704, "c": 11.925}, "sites": [["Zr", "8f", 0, 0.2057, 0.0627], ["P", "8f", 0, 0.1068, 0.3533], ["O", "4a", 0, 0, 0], ["O", "8f", 0, 0.0632, 0.6228], ["O", "8f", 0, 0.1383, 0.229], ["O", "16g", 0.1754, 0.1904, 0.415]], "relaxed_in": "r²SCAN", "starting_structure": "a measured one from the Crystallography Open Database"}, "ground_state": {"method": "r²SCAN", "program": "dft", "energy_above_hull_meV_per_atom": 0, "magnetic_order": "none"}, "notes_on_the_results": {"notes": ["Of the 7.66 that the ions add to the mean permittivity, 1.68 comes from the vibration at 285 cm⁻¹ (kinetic energy 52% O and 45% Zr), 1.59 from that at 216 cm⁻¹ (68% O and 30% Zr) and 1.46 from that at 264 cm⁻¹ (48% O and 44% Zr). The lowest vibration that adds 0.1 or more is at 207 cm⁻¹ (52% Zr and 43% O), and adds 0.47. The polar vibrations' mean frequency, weighted by what each adds and taken over inverse squares, is 272 cm⁻¹. That leaves out those under 169 cm⁻¹, which together add only 0.06.", "The lowest optical vibration's kinetic energy is 78% O and 13% Zr, and the highest one's 63% O and 37% P.", "The structure's symmetry forbids piezoelectricity."]}, "run_times": {"this_property": ["r²SCAN DFPT Γ-point phonons, permittivity and Born charges with their ground state (26 atoms, 30 k-points, 30-point k-mesh for the density and further k-points of its own for the field's response): 62 s on 16 vCPUs (AMD EPYC)."]}}